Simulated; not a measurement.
{"material": "amorphous Ge₁₈Se₂₉Te₂₇S₂₆", "family": "selector and phase-change alloys", "design": {"base": "Se", "second": "Ge", "second_percent": 18, "third": "S", "third_percent": 26, "fourth": "Te", "fourth_percent": 27}, "nominal_atomic_percent": {"Ge": 18.0, "S": 26.0, "Se": 29.0, "Te": 27.0}, "method": "One cell of this glass, which learned potentials quenched from the melt and DFT then relaxed. One cell's values scatter about the glass's. The melts were cooled under a load, which was chosen to bring six trial glasses near their measured densities. So fast a quench leaves more disorder than a real glass has, and the composition may really crystallise or unmix. VASP then calculated the cells in r²SCAN+rVV10 at one k-point, without spin. A learned potential proposes how the ions follow a strain or a field, and directions in which it slides are pinned. That can leave one cell's modulus a fifth too high. The moduli are Voigt's averages, an upper bound. Neighbours are counted within 0.4 Å of the sum of their covalent radii but not across four-membered rings, and their means are over the atoms. The mean bond length averages each kind of bond's median. The formation energy is from the elements' crystals and molecules, with no correction. The electrons' responses are plain r²SCAN's. The spectrum is of independent electrons on a finer mesh, with the empty bands raised by HSE06's shift. Tauc's line is fitted where α is 100,000 to 400,000 per cm. The index is at 1550 nm, from that spectrum alone. The index leaves out the defects' absorption, below the Tauc gap or under 0.25 eV in r²SCAN. A nearly gapless cell's index can be a fifth from the others'.", "check_against_measurements": {"summary": "Against measurements on chalcogenide films and glasses, this method's mean error, and its root-mean-square error in a change, were: density 3% low and 4% (32 cases, and 1 with no value); Young's modulus 14% low and 20% (32 cases); index 7% high and 11% (18 cases); dielectric constant κ 4% high and 24% (8 cases, and 2 with no value); Tauc gap 22% low and 29% (27 cases). Over amorphous materials of all sorts, they were 1% high and 2% for 50 bond lengths, and 1% high and 13% for 53 coordination numbers. Between like materials the Tauc gap did no better than predicting no change. There were too few cases to judge dielectric constant κ. No formation energy or thermal conductivity was compared.", "properties": {"density": {"bar": "met", "least_change_taken_as_resolved": "10%"}, "Young's modulus": {"bar": "missed, with an error in a change of 20%, against a bar of 13% and 44% for predicting no change", "least_change_taken_as_resolved": "22%"}, "refractive index": {"bar": "missed, with an error in a change of 11%, against a bar of 3.5% and 22% for predicting no change", "least_change_taken_as_resolved": "13%"}, "mean bond length": {"bar": "missed, with an error in a change of 2.7% among films, against a bar of 2% and 22% for predicting no change", "least_change_taken_as_resolved": "4%"}, "mean coordination number": {"bar": "missed, with an error in a change of 13% (15% among films), against a bar of 10% and 69% for predicting no change", "least_change_taken_as_resolved": "17%"}}, "failed": {"Tauc gap, between like materials": "an error in a change of 29%, against a bar of 9% and 24% for predicting no change"}}, "atoms_in_the_cell": {"Ge": 18, "S": 26, "Se": 29, "Te": 27}, "density_g_per_cm3": 4.148, "youngs_modulus_gpa": 13.196, "mean_coordination": 2.4, "mean_bond_length_angstrom": 2.416, "formation_energy_ev_per_atom": -0.087, "static_dielectric_constant": 11.203, "refractive_index": 2.843, "tauc_gap_ev": 1.03, "bulk_modulus_gpa": 10.747, "shear_modulus_gpa": 5.094, "electronic_dielectric_constant": 7.586, "hse06_gap_between_levels_at_gamma_ev": 1.133, "failures": [], "structure_from_the_learned_potential": {"cubic_cell_side_angstrom": 14.573, "positions_angstrom": {"Ge": [[3.919, 6.864, 10.02], [10.296, 9.845, 3.723], [1.99, 6.085, 7.097], [0.432, 11.064, 2.753], [3.151, 3.515, 4.545], [9.592, 6.371, 11.076], [2.267, 2.721, 0.869], [6.965, 7.663, 11.197], [4.351, 7.455, 13.485], [3.994, 5.781, 1.994], [11.172, 0.695, 3.689], [3.058, 8.971, 2.904], [9.523, 4.408, 8.175], [11.315, 6.88, 13.99], [1.762, 9.851, 14.415], [1.894, 8.888, 8.024], [9.618, 3.192, 5.123], [14.049, 13.829, 3.262]], "S": [[4.258, 5.781, 11.98], [2.164, 6.958, 2.527], [10.609, 10.611, 5.784], [11.01, 5.32, 12.413], [14.452, 9.734, 1.053], [2.146, 7.816, 13.567], [12.441, 0.112, 1.967], [0.236, 7.397, 7.697], [3.463, 10.361, 1.19], [10.7, 2.845, 3.219], [8.149, 4.888, 5.112], [3.336, 7.836, 6.637], [8.816, 5.908, 1.577], [14.411, 0.67, 4.942], [10.195, 6.396, 8.923], [1.553, 9.879, 4.274], [11.082, 3.93, 6.653], [5.356, 7.223, 0.946], [5.034, 9.132, 3.923], [9.032, 8.552, 11.378], [7.54, 4.511, 7.048], [4.806, 4.884, 3.882], [7.566, 5.529, 11.484], [2.051, 2.236, 3.038], [13.293, 11.833, 3.942], [5.804, 8.928, 12.661]], "Se": [[5.929, 7.792, 9.088], [9.246, 13.891, 4.046], [12.138, 8.583, 2.94], [4.551, 13.588, 9.07], [9.249, 2.791, 9.898], [3.074, 4.945, 8.853], [4.073, 4.126, 0.328], [12.358, 0.447, 5.749], [8.665, 2.908, 14.102], [2.899, 0.659, 14.451], [3.967, 12.84, 4.221], [1.355, 13.138, 2.03], [7.405, 4.642, 0.498], [4.993, 11.823, 10.545], [1.409, 11.122, 7.438], [7.409, 0.149, 11.47], [1.542, 11.483, 12.771], [0.041, 2.391, 9.513], [7.025, 10.842, 6.406], [10.93, 0.534, 13.204], [2.494, 8.742, 10.294], [0.655, 3.891, 14.139], [12.53, 5.872, 1.225], [12.476, 8.786, 13.123], [9.239, 7.669, 0.306], [6.194, 0.094, 0.585], [1.211, 4.647, 5.422], [8.331, 8.489, 3.673], [8.54, 1.21, 5.812]], "Te": [[7.152, 12.641, 13.915], [5.622, 0.12, 4.871], [0.037, 5.837, 11.265], [3.51, 1.679, 12.206], [12.913, 3.489, 0.489], [10.761, 10.428, 9.644], [1.874, 14.469, 10.736], [11.945, 7.014, 4.949], [12.759, 1.904, 11.507], [8.668, 12.448, 10.542], [14.261, 14.314, 12.408], [12.451, 9.176, 6.571], [13.109, 8.116, 10.762], [8.271, 1.244, 1.417], [9.111, 13.668, 8.006], [13.349, 4.534, 9.182], [6.271, 0.982, 9.418], [10.907, 0.909, 9.244], [12.256, 12.365, 8.304], [7.338, 10.956, 1.56], [9.918, 11.873, 2.06], [4.075, 1.853, 6.358], [4.502, 10.779, 5.689], [0.142, 11.858, 9.574], [7.732, 8.41, 6.128], [10.973, 12.844, 12.103], [4.136, 12.17, 12.924]]}}, "structure_relaxed_by_dft": {"cubic_cell_side_angstrom": 14.663, "positions_angstrom": {"Ge": [[3.938, 6.868, 10.143], [10.457, 9.95, 3.879], [2.104, 6.087, 7.182], [0.402, 11.069, 2.653], [3.051, 3.51, 4.476], [9.607, 6.411, 11.139], [2.175, 2.753, 0.767], [6.97, 7.681, 11.33], [4.353, 7.47, 13.596], [3.943, 5.78, 1.972], [11.303, 0.773, 3.852], [3.048, 8.996, 2.888], [9.501, 4.482, 8.208], [11.382, 6.862, 14.019], [1.764, 9.869, 14.455], [2.041, 8.916, 8.056], [9.63, 3.258, 5.16], [14.122, 13.839, 3.28]], "S": [[4.274, 5.781, 12.11], [2.131, 6.976, 2.504], [11.002, 10.688, 5.903], [11.104, 5.351, 12.382], [14.501, 9.758, 0.94], [2.146, 7.83, 13.6], [12.501, 0.162, 2.083], [0.363, 7.41, 7.794], [3.454, 10.373, 1.14], [10.876, 2.928, 3.347], [8.191, 4.982, 5.126], [3.468, 7.816, 6.683], [8.854, 6.142, 1.68], [14.574, 0.472, 5.043], [10.152, 6.471, 8.969], [1.485, 9.894, 4.193], [11.09, 3.955, 6.749], [5.347, 7.219, 0.963], [5.064, 9.245, 3.849], [9.039, 8.575, 11.481], [7.54, 4.526, 7.027], [4.757, 4.828, 3.848], [7.599, 5.545, 11.619], [1.699, 2.498, 2.949], [13.347, 11.819, 3.859], [5.834, 8.944, 12.81]], "Se": [[5.96, 7.763, 9.2], [9.308, 14.177, 4.253], [12.114, 8.52, 2.946], [4.419, 13.659, 8.987], [9.131, 2.826, 9.908], [3.145, 4.936, 8.967], [4.057, 4.108, 0.324], [12.528, 0.36, 5.866], [8.817, 3.065, 14.323], [2.921, 0.654, 14.564], [3.713, 12.82, 4.299], [1.267, 13.18, 1.927], [7.512, 4.797, 0.611], [4.855, 11.814, 10.357], [1.673, 11.184, 7.47], [7.386, 14.64, 11.436], [1.537, 11.592, 12.873], [14.608, 2.432, 9.432], [7.309, 11.574, 6.997], [10.919, 0.578, 13.151], [2.544, 8.779, 10.373], [0.653, 3.876, 13.949], [12.509, 5.715, 1.136], [12.604, 8.75, 13.176], [9.354, 7.764, 0.259], [6.337, 0.172, 0.658], [1.224, 4.624, 5.578], [8.332, 8.883, 4.172], [8.573, 1.302, 5.923]], "Te": [[7.154, 12.671, 14.236], [5.403, 0.063, 4.567], [0.125, 5.892, 11.287], [3.603, 1.634, 12.331], [12.976, 3.445, 0.141], [11.022, 10.363, 9.787], [1.856, 0.0, 10.815], [12.065, 7.089, 5.062], [12.694, 1.881, 11.305], [8.804, 12.365, 10.625], [14.32, 14.542, 12.449], [12.876, 9.237, 6.537], [13.181, 8.166, 10.772], [8.458, 1.299, 1.453], [9.135, 13.171, 7.945], [13.426, 4.645, 9.224], [6.303, 0.844, 9.396], [10.848, 1.065, 9.243], [12.541, 12.322, 8.487], [7.437, 11.149, 1.852], [10.079, 11.982, 2.247], [4.031, 1.778, 6.195], [4.567, 10.796, 5.633], [0.375, 11.899, 9.572], [7.968, 9.124, 6.674], [11.04, 12.913, 12.217], [4.069, 12.207, 12.752]]}}, "run_times": ["melt and quench on a learned NEP in LAMMPS, and an anneal on PET-MAD-S 1.6, 6 runs (100 atoms): 1,084 to 1,123 s each on 4 vCPUs (AMD EPYC).", "r²SCAN+rVV10 relaxation in VASP, 6 runs (100 atoms): 555 to 2,523 s each on 16 vCPUs (AMD EPYC).", "r²SCAN response to a field in VASP, 3 runs (100 atoms): 1,223 to 3,492 s each on 16 vCPUs (AMD EPYC).", "r²SCAN+rVV10 force constants in VASP, 3 runs (100 atoms): 699 to 1,072 s each on 16 vCPUs (Intel Xeon).", "r²SCAN+rVV10 elastic constants in VASP, 6 runs (100 atoms): 680 to 2,375 s each on 16 vCPUs (AMD EPYC, Intel Xeon).", "HSE06 levels in VASP, 4 runs (100 atoms): 176 to 189 s each on 16 vCPUs (AMD EPYC).", "r²SCAN optical spectrum in VASP, 4 runs (100 atoms): 488 to 1,366 s each on 16 vCPUs (AMD EPYC, Intel Xeon).", "r²SCAN response to a field in VASP, with no result: 111 s on 16 vCPUs (AMD EPYC)."]}